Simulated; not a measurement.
{"formula": "La2Te3", "space_group": "R-3c", "property": "orbital make-up of the electronic states", "method": {"name": "r²SCAN+rVV10, with Löwdin's projections of the states", "program": "our DFT code", "known_error": "In our tests on 61 crystals, our DFT code and VASP agreed within 0.05 eV on a centre and 1 point on a share nine times in ten, but another choice of orbitals often changes a share by 10 to 60% of itself, and typically moves a centre by 0.1 eV, or by 0.3 for an early metal's d and 0.7 for a metal's p."}, "notes": ["Our DFT code projects the states on free atoms' orbitals, made orthogonal by Löwdin's method, and our own script averages over energy, so counts and shares are approximate.", "A shell's centre is the mean energy of the middle 80% of its filled states, over all its element's atoms, and its marks are the means around their 10% and 90% points. Its count includes its share of the bonds, so a formally empty shell has one too.", "Energies are from the valence-band top, and states are counted down to −12 eV, or −17 for La 5d, Te 5s and Te 5p. A shell may have gaps between its marks, so its centre is a mean and needn't be a level. Weight in a distant band can pull a mark far out, and the centre too.", "The shares of the highest filled and the lowest empty state are means over any states that are degenerate with them. Those within 0.3 eV can differ, since a flatter band nearby can outweigh that state.", "The rest of the states lies in shells that aren't named, such as most elements' outer s, or in no orbital, as between the atoms. Most metals' empty p shells aren't projected on, so their neighbours' counts and shares take in part of that weight.", "The d shell of La is wide enough to take in part of the neighbours' states, so its weight in the filled states can be too high.", "The f shell of La is empty in the free atom, so its count is mixed in from other states, and its weight in the filled states depends much on the projection.", "r²SCAN puts the empty f levels of La too low, so their share of the lowest empty states can be too high.", "These states are calculated without spin–orbit coupling, which would split Te 5p.", "The remaining notes are on the crystal's structure and ground state.", "The gap in r²SCAN+rVV10 is typically 20 to 30% too narrow, by our tests.", "With spin–orbit coupling a gap in r²SCAN+rVV10 is usually too narrow, so it needn't be nearer the real one than the gap without."], "caution": "The crystal's structure or ground state is in some doubt; see the notes after the results.", "values": {"filled_shells": {"La 5d": {"electrons_per_atom": 1.8, "centre_eV": null, "lower_mark_eV": null, "upper_mark_eV": -0.7}, "La 4f": {"electrons_per_atom": 0.2, "centre_eV": -0.75, "lower_mark_eV": -2.9, "upper_mark_eV": -0.2}, "Te 5s": {"electrons_per_atom": 1.7, "centre_eV": -9.67, "lower_mark_eV": -10.0, "upper_mark_eV": -9.5}, "Te 5p": {"electrons_per_atom": 4.6, "centre_eV": -1.29, "lower_mark_eV": -2.4, "upper_mark_eV": -0.3}}, "shares_within_0.3_eV_of_the_valence_band_top_percent": {"Te 5p": 86, "La 5d": 6, "La 4f": 6, "the rest": 2}, "shares_within_0.3_eV_of_the_conduction_band_bottom_percent": {"La 5d": 74, "La 4f": 17, "Te 5p": 4, "the rest": 5}, "shares_of_the_highest_filled_state_percent": {"Te 5p": 83, "La 4f": 10, "La 5d": 4, "the rest": 2}, "shares_of_the_lowest_empty_state_percent": {"La 5d": 83, "La 4f": 9, "Te 5p": 2, "the rest": 5}}, "structure": {"cell": {"a": 8.118, "c": 21.556}, "sites": [["La", "12c", 0, 0, 0.1504], ["Te", "18e", 0.3014, 0, 0.25]], "relaxed_in": "r²SCAN+rVV10", "starting_structure": "a calculated one from the Alexandria database"}, "ground_state": {"method": "r²SCAN+rVV10", "program": "our DFT code", "energy_above_hull_meV_per_atom": 130, "magnetic_order": "none"}, "notes_on_the_results": {"notes": ["Part of La 5d lies far down, among the s bands, which pull its lower mark down to −8.3 eV, and can pull its centre too, which comes out at −2.14 eV, so neither is given as a value.", "The remaining notes are on the crystal's structure and ground state.", "The crystal lies 130 meV per atom above another structure of this formula, one built by analogy with a form of Ce₂Te₃, in space group Pnma."]}, "run_times": {"this_property": ["Our DFT code, r²SCAN+rVV10 single point with density of states (10 atoms, 4×4×4 k-mesh, 9×9×9 k-mesh for the density of states): 15 s on 16 vCPUs (AMD EPYC)."]}}